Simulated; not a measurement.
{"formula": "Y2ZnS4", "space_group": "Pnma", "property": "phonon spectrum", "method": {"name": "harmonic phonons by finite displacements in r²SCAN", "program": "The DFT code for the forces and phonopy 4.13 for the interpolation, with our own scripts for the force constants and sums", "known_error": "In our tests of r²SCAN on insulators without moments, the highest optical frequency at Γ, without any longitudinal shift, was typically 1.3% from the measured one (91 crystals) and the entropy at 298 K 1.2% (62), with nine in ten within about 6 and 4%, but one soft polar mode was 30% too low."}, "notes": ["The force constants are from frozen waves at 8 distinct wavevectors, on a superlattice that is at least 12 Å across.", "The LO–TO splitting is from Born charges and ε∞ found by perturbation theory with r²SCAN.", "The optical frequencies at Γ are without the shift of the longitudinal modes.", "The sums over the modes are given whether or not the crystal survives to each temperature, and leave out anharmonicity and thermal expansion.", "An instability between the calculated wavevectors could be missed, as could a weak one to a uniform strain.", "The Debye temperature is that of a Debye spectrum with the same mean frequency, and can lie far from the usual one, which rests on the sound waves.", "The dispersion's lines are in the reciprocal axes of the conventional cell, and run from Γ up to the wave that doubles the primitive cell. A point with * is interpolated, which is least sure for the lowest branches, and can make a real mode imaginary. At ζ = 0 the longitudinal modes have their shift for that direction.", "Wavevectors q are in the reciprocal axes of the conventional cell.", "The remaining notes are on the crystal's structure and ground state.", "The gap in r²SCAN is typically 20 to 30% too narrow, by our tests."], "caution": "The crystal's structure or ground state is in some doubt; see the notes after the results.", "values": {"has_imaginary_modes": false, "highest_frequency_cm-1": 377, "optical_frequencies_at_gamma_cm-1": [48, 60, 60, 66, 68, 70, 80, 81, 81, 81, 81, 82, 91, 94, 97, 99, 102, 106, 108, 115, 117, 123, 131, 145, 152, 157, 168, 176, 179, 186, 187, 190, 200, 201, 202, 204, 211, 211, 213, 213, 214, 214, 214, 216, 216, 220, 222, 222, 224, 224, 227, 228, 229, 231, 232, 236, 238, 238, 246, 247, 251, 252, 252, 266, 272, 276, 287, 287, 288, 288, 300, 312, 313, 322, 328, 331, 340, 344, 348, 355, 365], "highest_longitudinal_frequency_at_gamma_cm-1": 377, "frequencies_at_zone_boundary_cm-1": {"q = (1/2, 0, 0)": [32, 32, 34, 34, 61, 61, 61, 61, 74, 74, 80, 80, 86, 86, 88, 88, 93, 93, 95, 95, 105, 105, 113, 113, 125, 125, 144, 144, 176, 176, 179, 179, 194, 194, 195, 195, 198, 198, 202, 202, 212, 212, 213, 213, 215, 215, 217, 217, 221, 221, 226, 226, 226, 226, 231, 231, 233, 233, 237, 237, 248, 248, 251, 251, 257, 257, 278, 278, 283, 283, 288, 288, 294, 294, 316, 316, 328, 328, 341, 341, 351, 351, 363, 363], "q = (1/2, 0, 1/2)": [49, 49, 54, 54, 57, 57, 70, 70, 74, 74, 75, 75, 76, 76, 100, 100, 102, 102, 106, 106, 113, 113, 131, 131, 135, 135, 139, 139, 156, 156, 158, 158, 164, 164, 200, 200, 200, 200, 204, 204, 204, 204, 208, 208, 212, 212, 214, 214, 222, 222, 223, 223, 227, 227, 233, 233, 238, 238, 242, 242, 248, 248, 257, 257, 266, 266, 266, 266, 281, 281, 288, 288, 292, 292, 317, 317, 319, 319, 334, 334, 353, 353, 367, 367], "q = (0, 0, 1/2)": [50, 50, 54, 54, 61, 61, 65, 65, 66, 66, 77, 77, 91, 91, 93, 93, 96, 96, 105, 105, 120, 120, 129, 129, 132, 132, 140, 140, 152, 152, 158, 158, 170, 170, 198, 198, 201, 201, 202, 202, 207, 207, 208, 208, 214, 214, 214, 214, 221, 221, 222, 222, 226, 226, 227, 227, 241, 241, 242, 242, 248, 248, 257, 257, 263, 263, 267, 267, 281, 281, 288, 288, 292, 292, 317, 317, 322, 322, 332, 332, 351, 351, 370, 370], "q = (0, 1/2, 0)": [54, 54, 54, 54, 64, 64, 68, 68, 78, 78, 83, 83, 87, 87, 90, 90, 95, 95, 102, 102, 115, 115, 133, 133, 136, 136, 144, 144, 161, 161, 164, 164, 173, 173, 182, 182, 200, 200, 204, 204, 210, 210, 217, 217, 218, 218, 220, 220, 222, 222, 226, 226, 227, 227, 230, 230, 231, 231, 237, 237, 239, 239, 245, 245, 273, 273, 278, 278, 285, 285, 288, 288, 307, 307, 318, 318, 336, 336, 340, 340, 347, 347, 355, 355], "q = (1/2, 1/2, 0)": [57, 57, 57, 57, 60, 60, 60, 60, 78, 78, 78, 78, 90, 90, 90, 90, 102, 102, 102, 102, 123, 123, 123, 123, 139, 139, 139, 139, 166, 166, 166, 166, 176, 176, 176, 176, 201, 201, 201, 201, 213, 213, 213, 213, 220, 220, 220, 220, 225, 225, 225, 225, 228, 228, 228, 228, 232, 232, 232, 232, 243, 243, 243, 243, 276, 276, 276, 276, 287, 287, 287, 287, 312, 312, 312, 312, 337, 337, 337, 337, 353, 353, 353, 353], "q = (1/2, 1/2, 1/2)": [58, 58, 58, 58, 73, 73, 73, 73, 78, 78, 78, 78, 89, 89, 89, 89, 102, 102, 102, 102, 108, 108, 108, 108, 142, 142, 142, 142, 157, 157, 157, 157, 181, 181, 181, 181, 201, 201, 201, 201, 208, 208, 208, 208, 217, 217, 217, 217, 225, 225, 225, 225, 233, 233, 233, 233, 239, 239, 239, 239, 244, 244, 244, 244, 274, 274, 274, 274, 288, 288, 288, 288, 305, 305, 305, 305, 325, 325, 325, 325, 355, 355, 355, 355], "q = (0, 1/2, 1/2)": [62, 62, 63, 63, 68, 68, 71, 71, 79, 79, 81, 81, 84, 84, 89, 89, 101, 101, 104, 104, 105, 105, 114, 114, 131, 131, 150, 150, 156, 156, 161, 161, 171, 171, 190, 190, 202, 202, 202, 202, 204, 204, 208, 208, 214, 214, 217, 217, 225, 225, 227, 227, 230, 230, 234, 234, 239, 239, 240, 240, 244, 244, 246, 246, 268, 268, 278, 278, 287, 287, 290, 290, 300, 300, 309, 309, 324, 324, 326, 326, 354, 354, 356, 356]}, "dispersion_cm-1": {"(ζ, 0, 0)": {"ζ = 0": [0, 0, 0, 48, 60, 60, 66, 68, 70, 80, 81, 81, 81, 81, 82, 91, 94, 98, 99, 102, 106, 108, 115, 117, 123, 131, 145, 151, 157, 168, 176, 181, 187, 190, 196, 200, 201, 202, 205, 211, 211, 213, 213, 214, 214, 214, 216, 220, 221, 222, 224, 224, 225, 227, 229, 231, 232, 236, 238, 238, 245, 247, 251, 252, 252, 266, 272, 276, 287, 287, 287, 288, 288, 300, 312, 322, 323, 331, 340, 341, 348, 355, 360, 365], "ζ = 1/4*": [17, 18, 32, 44, 50, 58, 64, 71, 77, 78, 78, 80, 80, 84, 85, 92, 93, 97, 97, 101, 103, 107, 107, 121, 123, 124, 147, 149, 165, 166, 184, 185, 186, 191, 192, 198, 202, 202, 202, 206, 211, 213, 213, 214, 214, 215, 217, 217, 221, 223, 223, 225, 226, 229, 229, 230, 232, 237, 237, 238, 245, 249, 250, 252, 252, 263, 274, 279, 283, 286, 287, 288, 291, 298, 313, 319, 325, 330, 341, 341, 349, 353, 361, 365], "ζ = 1/2": [32, 32, 34, 34, 61, 61, 61, 61, 74, 74, 80, 80, 86, 86, 88, 88, 93, 93, 95, 95, 105, 105, 113, 113, 125, 125, 144, 144, 176, 176, 179, 179, 194, 194, 195, 195, 198, 198, 202, 202, 212, 212, 213, 213, 215, 215, 217, 217, 221, 221, 226, 226, 226, 226, 231, 231, 233, 233, 237, 237, 248, 248, 251, 251, 257, 257, 278, 278, 283, 283, 288, 288, 294, 294, 316, 316, 328, 328, 341, 341, 351, 351, 363, 363]}, "(0, ζ, 0)": {"ζ = 0": [0, 0, 0, 48, 60, 60, 66, 68, 70, 80, 81, 81, 81, 81, 82, 91, 94, 97, 101, 102, 106, 108, 115, 117, 123, 131, 145, 151, 157, 168, 176, 179, 186, 187, 190, 201, 202, 203, 205, 211, 211, 213, 213, 214, 214, 216, 216, 220, 221, 222, 224, 224, 227, 227, 228, 231, 232, 236, 238, 238, 246, 247, 251, 252, 252, 261, 266, 272, 287, 287, 288, 288, 300, 312, 313, 322, 328, 331, 340, 344, 346, 348, 355, 365], "ζ = 1/4*": [29, 29, 56, 59, 60, 65, 66, 71, 74, 75, 75, 81, 82, 85, 87, 90, 93, 96, 100, 104, 107, 110, 121, 124, 126, 145, 145, 145, 161, 162, 168, 171, 178, 181, 192, 196, 201, 202, 203, 204, 211, 211, 213, 215, 216, 216, 219, 219, 220, 223, 223, 225, 226, 229, 230, 233, 234, 234, 235, 237, 243, 243, 244, 250, 265, 267, 270, 275, 286, 288, 289, 289, 302, 311, 315, 321, 332, 332, 344, 344, 345, 345, 352, 362], "ζ = 1/2": [54, 54, 54, 54, 64, 64, 68, 68, 78, 78, 83, 83, 87, 87, 90, 90, 95, 95, 102, 102, 115, 115, 133, 133, 136, 136, 144, 144, 161, 161, 164, 164, 173, 173, 182, 182, 200, 200, 204, 204, 210, 210, 217, 217, 218, 218, 220, 220, 222, 222, 226, 226, 227, 227, 230, 230, 231, 231, 237, 237, 239, 239, 245, 245, 273, 273, 278, 278, 285, 285, 288, 288, 307, 307, 318, 318, 336, 336, 340, 340, 347, 347, 355, 355]}, "(0, 0, ζ)": {"ζ = 0": [0, 0, 0, 48, 60, 60, 66, 68, 70, 80, 81, 81, 81, 81, 82, 92, 94, 97, 99, 102, 106, 109, 115, 118, 123, 131, 145, 151, 157, 168, 178, 179, 186, 187, 190, 200, 201, 202, 207, 211, 211, 213, 213, 214, 214, 214, 216, 216, 220, 222, 222, 224, 225, 227, 229, 231, 232, 236, 238, 238, 246, 246, 247, 251, 252, 266, 272, 276, 280, 287, 287, 288, 288, 300, 313, 322, 328, 331, 331, 341, 344, 355, 365, 377], "ζ = 1/4*": [35, 38, 48, 59, 59, 60, 64, 64, 73, 75, 78, 78, 81, 82, 83, 94, 98, 100, 102, 106, 111, 112, 115, 117, 131, 136, 140, 141, 150, 156, 177, 178, 178, 189, 192, 194, 199, 200, 202, 208, 209, 211, 211, 211, 213, 213, 216, 217, 221, 221, 221, 222, 226, 228, 228, 230, 231, 236, 241, 243, 245, 246, 252, 257, 259, 263, 273, 274, 278, 285, 288, 288, 289, 293, 319, 321, 324, 325, 330, 338, 348, 352, 368, 375], "ζ = 1/2": [50, 50, 54, 54, 61, 61, 65, 65, 66, 66, 77, 77, 91, 91, 93, 93, 96, 96, 105, 105, 120, 120, 129, 129, 132, 132, 140, 140, 152, 152, 158, 158, 170, 170, 198, 198, 201, 201, 202, 202, 207, 207, 208, 208, 214, 214, 214, 214, 221, 221, 222, 222, 226, 226, 227, 227, 241, 241, 242, 242, 248, 248, 257, 257, 263, 263, 267, 267, 281, 281, 288, 288, 292, 292, 317, 317, 322, 322, 332, 332, 351, 351, 370, 370]}}, "density_of_states": {"bin_width_cm-1": 20, "percent_of_modes": [0, 1, 4, 9, 8, 6, 4, 3, 5, 4, 13, 13, 6, 5, 6, 3, 4, 4, 1]}, "mean_frequency_cm-1": 195, "mean_frequency_by_element_cm-1": {"Y": 141, "Zn": 144, "S": 235}, "debye_temperature_of_the_mean_frequency_K": 374, "widest_gap_cm-1": 0, "zero_point_energy_meV_per_atom": 36.3, "vibrational_free_energy_meV_per_atom": {"50 K": 36, "100 K": 33, "200 K": 16, "298 K": -11, "600 K": -136, "1000 K": -361}, "vibrational_entropy_J_per_K_mol_atoms": {"50 K": 3.1, "100 K": 9.8, "200 K": 22.0, "298 K": 30.8, "600 K": 47.4, "1000 K": 60.0}, "isochoric_heat_capacity_J_per_K_mol_atoms": {"50 K": 6.0, "100 K": 13.8, "200 K": 20.8, "298 K": 22.9, "600 K": 24.4, "1000 K": 24.7}, "isochoric_specific_heat_at_298_K_J_per_g_K": 0.432, "mean_on_site_force_constant_N_per_m": {"Y": 129, "Zn": 105, "S": 115}, "rms_displacement_along_one_axis_at_298_K_Å": {"Y": 0.096, "Zn": 0.112, "S": 0.098}, "rms_displacement_along_one_axis_at_0_K_Å": {"Y": 0.042, "Zn": 0.049, "S": 0.052}, "rms_displacement_by_axis_at_298_K_Å": {"Y": {"a": 0.096, "b": 0.092, "c": 0.099}, "Zn": {"a": 0.123, "b": 0.122, "c": 0.088}, "S": {"a": 0.099, "b": 0.099, "c": 0.096}}}, "structure": {"cell": {"a": 13.518, "b": 7.892, "c": 6.306}, "sites": [["Y", "4a", 0, 0, 0], ["Y", "4c", 0.2336, 0.25, 0.4947], ["Zn", "4c", 0.4081, 0.25, 0.912], ["S", "4c", 0.0687, 0.25, 0.7414], ["S", "4c", 0.4096, 0.25, 0.2738], ["S", "8d", 0.1679, 0.5158, 0.2463]], "relaxed_in": "r²SCAN", "starting_structure": "a calculated one from the Materials Project"}, "ground_state": {"method": "r²SCAN", "program": "dft", "energy_above_hull_meV_per_atom": 17, "magnetic_order": "none"}, "notes_on_the_results": {"notes": ["The zone's boundary is listed only where a wave doubles the cell. The softest mode there has 49% of its kinetic energy on Y, 33% on S and 18% on Zn, and moves the atoms mostly along b.", "The spectrum has no gap wider than 6 cm⁻¹.", "The remaining notes are on the crystal's structure and ground state.", "Learned potentials relaxed some other structures of this formula and put them higher, and DFT didn't calculate them, so one may still be lower."]}, "run_times": {"this_property": ["r²SCAN single point (28 atoms, 32 k-points): 35 s on 4 vCPUs (AMD EPYC).", "r²SCAN single point, 114 runs: from 15 s (28 atoms, 32 k-points) to 79 s (56 atoms, 16 k-points) on 16 vCPUs, summing to 64 min.", "r²SCAN DFPT permittivity and Born charges with their ground state (28 atoms, 24 k-points, further k-points of its own for the field's response): 3.4 min on 16 vCPUs (AMD EPYC).", "phonopy, phonon spectrum and thermal properties from given force constants (28 atoms): 4 s on 4 vCPUs (AMD EPYC).", "phonopy, phonon density of states from given force constants (28 atoms): 2 s on 4 vCPUs (AMD EPYC).", "phonopy, phonon dispersion from given force constants (28 atoms): 2 s on 4 vCPUs (AMD EPYC).", "Together these used 18 vCPU-hours."]}}